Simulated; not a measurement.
{"formula": "Ba2NiZrS5", "space_group": "Cmc2_1", "property": "relaxed structure and formation energy", "method": {"name": "r²SCAN+rVV10", "program": "dft"}, "notes": ["A learned potential took the relaxation's first steps, and DFT finished it. No distortion of lower symmetry was looked for, except any that an order of spins or orbitals brings, so the crystal may be unstable against one.", "The hull is built from a list of measured and predicted phases of these elements, in the same method. Most of those were relaxed by a learned potential and then loosely by DFT, which in a few left the potential's cell as it was.", "In our tests the cohesive energies of 22 transition metals missed by 0.4 eV per atom on average, and a compound carries its elements' errors in proportion.", "A label such as Ba1 counts that element's sites, in the structure's order.", "Our list of phases has no other structure of this formula, so none was compared.", "Its gap is called direct or indirect in the zone of the magnetic cell, which is twice as large as the crystal's primitive cell and folds its bands.", "r²SCAN's large moments can open a gap in a chalcogenide or pnictide of Fe, Co or Ni that is really a metal, as FeSe is, though a real gap may also be over twice as wide.", "r²SCAN+rVV10 can choose the wrong magnetic order, or give one to a crystal that really has none."], "values": {"formation_energy_eV_per_atom": -1.807, "energy_above_hull_meV_per_atom": 55, "cohesive_energy_eV_per_atom": 5.22, "band_gap_eV": 0.33, "gap_is_direct": false, "least_direct_gap_eV": 0.43, "density_g_per_cm3": 4.42, "volume_Å3_per_atom": 24.42, "magnetic_order": "antiferromagnetic", "kind_of_order_is_decided_in_this_method": true, "net_moment_μB_per_formula_unit": 0.0, "dimensions_of_bonding": 3, "is_polar": true, "nearest_neighbours_Å": {"Ni–S": 2.25, "Zr–S": 2.48, "Ba–S": 3.03}, "neighbours": {"Ba1": "8 S (7 at 3.03 to 3.33 and 1 at 3.76 Å) [1 more S at 4.14 Å]", "Ba2": "8 S at 3.04 to 3.62 Å [1 more S at 4.26 Å]", "Ni": "4 S (1 at 2.25, 2 at 2.26 and 1 at 2.32 Å) and 2 Zr at 3.25 Å [NiS₄ tetrahedron, angles 99 to 126°]", "Zr": "6 S at 2.48 to 2.67 Å and 2 Ni at 3.25 Å [ZrS₆ octahedron, angles 81 to 101°]", "S1": "2 Ni at 2.26 Å (126° apart), 1 Zr at 2.60 Å and 2 Ba at 3.62 and 3.76 Å", "S2": "2 Zr at 2.62 Å (101° apart) and 3 Ba (1 at 3.22 and 2 at 3.26 Å)", "S3": "1 Ni at 2.32 Å, 2 Zr at 2.67 Å and 3 Ba (1 at 3.33 and 2 at 3.35 Å)", "S4": "1 Zr at 2.48 Å and 4 Ba at 3.13 Å", "S5": "1 Ni at 2.25 Å and 4 Ba (2 at 3.03 and 2 at 3.04 Å)"}, "shortest_distances_of_other_pairs_Å": {"Ba–Ni": 3.81}, "lowest_mixture_of_other_formulas": [{"formula": "Ba2ZrS4", "space_group": "I4/mmm", "share_of_atoms": 0.778, "formation_energy_eV_per_atom": -2.249, "structure_is_from": "the Materials Project"}, {"formula": "NiS", "space_group": "P6_3/mmc", "share_of_atoms": 0.222, "formation_energy_eV_per_atom": -0.506}], "energy_above_that_mixture_meV_per_atom": 55}, "structure": {"cell": {"a": 4.028, "b": 17.356, "c": 12.574}, "sites": [["Ba", "4a", 0, 0.1223, 0], ["Ba", "4a", 0, 0.1184, 0.364], ["Ni", "4a", 0, 0.4375, 0.1098], ["Zr", "4a", 0, 0.1964, 0.6922], ["S", "4a", 0, 0.0466, 0.6879], ["S", "4a", 0, 0.3019, 0.3254], ["S", "4a", 0, 0.3101, 0.053], ["S", "4a", 0, 0.3392, 0.6825], ["S", "4a", 0, 0.4972, 0.9505]], "relaxed_in": "r²SCAN+rVV10", "before_relaxation": {"source": "a calculated one from the Alexandria database", "space_group": "Cmc2_1", "cell": {"a": 3.978, "b": 17.812, "c": 12.796}, "sites": [["Ba", "4a", 0, 0.1204, 0], ["Ba", "4a", 0, 0.1242, 0.3623], ["Ni", "4a", 0, 0.431, 0.1007], ["Zr", "4a", 0, 0.1943, 0.6886], ["S", "4a", 0, 0.0483, 0.6783], ["S", "4a", 0, 0.3045, 0.3233], ["S", "4a", 0, 0.3065, 0.0499], ["S", "4a", 0, 0.3362, 0.681], ["S", "4a", 0, 0.4936, 0.9491]]}}, "notes_on_the_results": {"notes": ["Through its 8 S, Ba1 shares faces with 3 Ba, edges with 3 Ba, 2 Ni and 3 Zr, and corners with 4 Ba, 1 Ni and 3 Zr. Through its 8 S, Ba2 shares faces with 3 Ba, edges with 3 Ba, 2 Ni and 3 Zr, and corners with 4 Ba, 2 Ni and 3 Zr. Through its 4 S, Ni shares edges with 4 Ba and 2 Zr, and corners with 3 Ba and 2 Ni (Ni–S–Ni 126°). Through its 6 S, Zr shares edges with 6 Ba, 2 Ni and 2 Zr, and corners with 6 Ba.", "The formation energy is relative to bcc Ba, ferromagnetic fcc Ni, ω-Zr (lower in r²SCAN+rVV10 than its usual form) and orthorhombic S₈."], "on_the_method": {"known_error": "On compounds with a large volume per atom in our tests, it missed measured formation enthalpies by 0.06 eV per atom and volumes by 1.7% on average. Its competing phases and elements may have used any of our builds. Put on one zero, their energies agreed within 0.13 meV per atom in nine of ten, but about one magnetic run in fifty ended in another state."}}, "run_times": {"relaxation_and_ground_state": ["The learned potential PET-OMat, first guess at the structure, which DFT may not use (18 atoms): 9 s on 4 vCPUs (AMD EPYC).", "r²SCAN+rVV10 single point (18 atoms, 24 k-points, spin-polarised): 39 s on 4 vCPUs (AMD EPYC).", "r²SCAN+rVV10 single point, 15 runs: from 10 s (18 atoms, 120 k-points, light settings) to 99 s (36 atoms, 90 k-points, spin-polarised, light settings) on 16 vCPUs (AMD EPYC), summing to 12 min.", "r²SCAN+rVV10 relaxation, 2 runs (spin-polarised): 46 s (36 atoms, 24 k-points, 5 steps) and 67 s (18 atoms, 120 k-points, 8 steps) on 16 vCPUs (AMD EPYC).", "r²SCAN+rVV10 single point with band energies, 2 runs (36 atoms, 48 k-points, spin-polarised): 90 s (bands at 22 k-points) and 3.9 min (bands at 81 k-points) on 16 vCPUs (AMD EPYC).", "Together these used 5.1 vCPU-hours."]}}